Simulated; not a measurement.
{"formula": "Cu2HgSiSe4", "space_group": "I-42m", "property": "surface energy and band edges", "of": {"face": "(0 0 1)", "termination": "half a plane of Cu, with 2 Se at 1.28 Å beneath it as cut"}, "method": {"name": "r²SCAN on a slab, with HSE06 for the band edges that are marked so", "program": "dft", "known_error": "In our tests on ten faces, ionisation energies were on average 0.4 eV off in HSE06 and 0.8 in r²SCAN, and up to 1.1 and 1.7 too low (MgO), and seven faces' affinities 0.3 and 0.4 eV off on average, and up to 0.9 and 1.2; the surface energy is untested."}, "notes": ["The cut leaves half of one plane on each side, and a face that ends in a whole plane can have very different values.", "The cut breaks 12.1 Cu–Se (2.41 Å) bonds per nm², for the two new faces together.", "The slab is bare and stoichiometric. A learned potential (PET-OMat) chose its cut and starting positions, from which r²SCAN relaxed it, with its middle held. A reconstruction may have been missed.", "The values leave out spin–orbit coupling.", "The remaining notes are on the crystal's structure and ground state.", "r²SCAN puts Cu's and Ag's filled d levels too high, so such a compound's gap is typically 0.6 to 1.1 eV too narrow, and can close."], "caution": "Some of these results are doubtful; see the notes after them.", "values": {"surface_energy_J_per_m2": 0.29, "ionisation_energy_eV": 4.78, "electron_affinity_eV": 4.55, "ionisation_energy_hse06_eV": 5.25, "electron_affinity_hse06_eV": 4.32, "gap_at_face_eV": 0.23, "tensile_surface_stress_averaged_over_directions_N_per_m": 0.2, "outer_atoms_move_out_from_slab_middle_A": {"Cu": -1.17}}, "structure": {"cell": {"a": 5.754, "c": 10.88}, "sites": [["Cu", "4d", 0, 0.5, 0.25], ["Hg", "2a", 0, 0, 0], ["Si", "2b", 0, 0, 0.5], ["Se", "8i", 0.2211, 0.2211, 0.3674]], "relaxed_in": "r²SCAN", "starting_structure": "a calculated one from the Alexandria database", "slab": {"atoms": 32, "thickness_A": 21.8, "surface_cell": {"a": 5.75, "b": 5.75, "gamma": 90.0}}}, "ground_state": {"method": "r²SCAN", "program": "dft", "energy_above_hull_meV_per_atom": 0, "magnetic_order": "none"}, "notes_on_the_results": {"notes": ["Relaxing moves Cu atoms by up to 1.2 Å, so the values are of a face that has rearranged, and may no longer end as it was cut."]}, "run_times": {"this_property": ["The learned potential PET-OMat, first guess at the structure, which DFT may not use (8 atoms): 9 s on 4 vCPUs (AMD EPYC).", "The learned potential PET-OMat, screening and relaxations of candidate slabs, 3 runs (at most 128 atoms): from 52 s (1 face) to 6.5 min (13 faces) on 16 vCPUs (AMD EPYC), summing to 8.3 min.", "r²SCAN relaxation in a fixed cell, 8 runs (cell with vacuum): from 25 s (32 atoms, 16 k-points, 2 steps) to 2.4 min (64 atoms, 12 k-points, 6 steps) on 16 vCPUs (AMD EPYC), summing to 10 min.", "r²SCAN single point, 10 runs: from 21 s (8 atoms, 175 k-points) to 2.9 min (8 atoms, 1,120 k-points) on 4 vCPUs (AMD EPYC), summing to 11 min.", "r²SCAN single point, 20 runs: from 21 s (32 atoms, 25 k-points, cell with vacuum) to 5.0 min (96 atoms, 28 k-points, cell with vacuum) on 16 vCPUs (AMD EPYC), summing to 30 min.", "r²SCAN single point with band energies, 4 runs (cell with vacuum): from 42 s (32 atoms, 25 k-points, bands at 28 k-points) to 3.0 min (64 atoms, 15 k-points, bands at 17 k-points) on 16 vCPUs (AMD EPYC), summing to 7.9 min.", "r²SCAN single point with band energies, 2 runs (8 atoms, bands at 1 k-point): 6 s (75 k-points) and 9 s (5×5×5 k-mesh) on 4 vCPUs (AMD EPYC).", "HSE06 single point with band energies, 2 runs (8 atoms, 75 k-points): 19 s (bands at 1 k-point) and 25 s (bands at 3 k-points) on 16 vCPUs (AMD EPYC).", "HSE06 single point, 5 runs: from 14 s (8 atoms, 75 k-points) to 4.5 min (48 atoms, 6 k-points, cell with vacuum) on 16 vCPUs (AMD EPYC), summing to 10 min.", "Together these used 19 vCPU-hours.", "These runs were for 6 cuts of its faces together."]}}